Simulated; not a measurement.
{"material": "Rh(001) on CaO(001) (rock salt structure)", "family": "metal films on oxides and halides", "design": {"metal": "Rh(001)", "substrate": "CaO(001)"}, "interface": "Rh(001) on CaO(001) (rock salt structure)", "metal_structure": "fcc", "model": "A clean film on a clean face, at 0 K. It is strained to a common cell with at least six of its atoms to a layer, and never to a smaller one or a multiple of that, even where the two lattices match, so it usually meets the face at many different sites. The work of adhesion is the work to part them, or twice the metal's surface energy if that is less. The contact angle follows from it by the Young–Dupré equation.", "method": "r²SCAN+rVV10 with PAW at 450 eV, in the DFT code. The learned potential PET-MAD searched for the face's reconstruction and the film's placing, and DFT relaxed the lowest that it found, with the ceramic's lower half held and the film's outer layers rigid. There is no dipole correction. Each material's crystal and surface energy, and an insulator's band edges, were calculated once beforehand, and aren't among this design's timed runs.", "check_against_measurements": {"summary": "The work of adhesion was compared with published wetting, mostly read at second hand (Harding 1970, Ogino 1973, Li 1992, Gladkikh 2015, and others). Nearly all is of liquid drops, whose works were divided by 0.78, the median ratio of the liquids' measured tensions to the calculated surface energies. On 46 pairs, changes were 0.73 J/m² off, against 0.84 for predicting none, but changes of substrate alone were no better than predicting none, and Fe, Co and Ni on silica came out about 1 J/m² too low. So the least change is supported only for a change of metal. A single contact angle, fitted to all pairs, does better, at 0.60. Pairs that reacted in the laboratory were left out, though some are allowed here, such as Ti on MgO. The angle was not scored, and the height and the barrier are unchecked. Three pairs that were found later, on Y₂O₃ and BaTiO₃, were missed by 0.4 to 0.6 J/m², and leave those figures nearly as they are. Only 16 of the listed crystals were compared, so the rest are unchecked, as are films of Sb, Bi and compounds.", "properties": {"work of adhesion": {"bar": "missed, with an error in a change of 0.73 J/m² where at most 0.45 was allowed, and 73% of signs right where 80% were needed", "least_change_taken_as_resolved": "0.8 J/m²"}}, "failed": {"a work of adhesion's change between two substrates": "an error in a change of 0.68 J/m², against a bar of 0.45 and 0.60 for predicting no change"}}, "work_of_adhesion_J_per_m2": 1.18, "work_to_part_J_per_m2": 1.18, "work_to_part_before_sides_relax_J_per_m2": 1.86, "work_to_part_by_PET_MAD_J_per_m2": 0.82, "given_back_as_sides_relax_J_per_m2": {"film": 0.59, "ceramic": 0.09}, "contact_angle_degrees": 128, "metal_surface_energy_J_per_m2": 3.08, "ceramic_surface_energy_mean_of_both_faces_J_per_m2": 0.93, "first_layer_above_highest_ceramic_atom_angstrom": 2.46, "first_layer_to_nearest_ceramic_atom": {"Rh–Ca": {"least_angstrom": 2.81, "mean_angstrom": 2.9, "film_atoms": 8, "film_atoms_near_the_least": 8, "near_means_within_angstrom": 0.35}, "Rh–O": {"least_angstrom": 2.24, "mean_angstrom": 2.83, "film_atoms": 8, "film_atoms_near_the_least": 4, "near_means_within_angstrom": 0.35}}, "in_the_top_angstrom_of_a_cell_of_the_bare_face": "1 Ca and 1 O", "area_angstrom2": 57.1, "film_principal_strains": [-0.0025, -0.0025], "angle_as_laid_between_film_shortest_in_plane_bond_and_face_shortest_repeat_degrees": 18.4, "k_mesh": [4, 4, 1], "electron_barrier_with_HSE06_edges_eV": 2.72, "ceramic_HSE06_gap_on_its_mesh_eV": 5.31, "barrier_range_over_the_middle_atoms_eV": 0.5, "barrier_definition": "The bulk's HSE06 conduction edge, lined up on the electrostatic potential at the slab's middle atoms, less the slab's r²SCAN+rVV10 Fermi level. The range is the span of those atoms' line-ups. That span is between single sites of a thin, relaxed slab, and isn't the mean's error. In 173 test designs the innermost atoms alone moved the mean by at most about 0.25 eV.", "bulk_HSE06_and_r2SCAN_edges_seconds_on_16_CPUs": 8, "structure_relaxed_by_PET_MAD": {"cell_angstrom": [[3.38, 6.76, 0.0], [-6.76, 3.38, 0.0], [0.0, 0.0, 26.448]], "elements": ["Ca", "Ca", "Ca", "Ca", "Ca", "O", "O", "O", "O", "O", "Ca", "Ca", "Ca", "Ca", "Ca", "O", "O", "O", "O", "O", "Ca", "Ca", "Ca", "Ca", "Ca", "O", "O", "O", "O", "O", "Ca", "Ca", "Ca", "Ca", "Ca", "O", "O", "O", "O", "O", "Rh", "Rh", "Rh", "Rh", "Rh", "Rh", "Rh", "Rh", "Rh", "Rh", "Rh", "Rh", "Rh", "Rh", "Rh", "Rh", "Rh", "Rh", "Rh", "Rh", "Rh", "Rh", "Rh", "Rh", "Rh", "Rh", "Rh", "Rh", "Rh", "Rh", "Rh", "Rh"], "positions_angstrom": [[-1.69, 5.069, 5.5], [-1.69, 8.449, 5.5], [-5.07, 5.069, 5.5], [1.69, 5.069, 5.5], [-1.69, 1.689, 5.5], [-3.38, 6.759, 5.522], [-3.38, 10.139, 5.522], [0.0, 3.379, 5.522], [-0.0, 6.759, 5.522], [-3.38, 3.379, 5.522], [-3.38, 3.38, 7.859], [-3.38, 6.76, 7.859], [0.0, 0.0, 7.859], [-0.0, 3.38, 7.859], [-0.0, 6.76, 7.859], [-1.69, 5.07, 7.859], [-1.69, 8.45, 7.859], [-5.07, 5.07, 7.859], [1.69, 5.07, 7.859], [-1.69, 1.69, 7.859], [-1.691, 5.07, 10.237], [-1.681, 8.447, 10.268], [-5.068, 5.079, 10.269], [1.686, 5.059, 10.27], [-1.701, 1.693, 10.268], [-3.395, 6.781, 10.286], [3.379, 6.762, 10.264], [0.013, 3.362, 10.285], [0.018, 6.776, 10.285], [-3.4, 3.366, 10.285], [-3.372, 3.426, 12.707], [-3.334, 6.752, 12.706], [-6.762, 3.379, 12.6], [-0.046, 3.388, 12.708], [-0.01, 6.714, 12.707], [-1.69, 5.073, 12.459], [-1.679, 8.511, 12.718], [-5.128, 5.084, 12.716], [1.748, 5.059, 12.714], [-1.701, 1.634, 12.719], [-0.093, 4.122, 15.421], [1.29, 1.425, 14.886], [-3.301, 6.03, 15.419], [-2.654, 3.466, 15.42], [-1.429, 1.295, 14.888], [2.087, 5.332, 14.893], [-5.335, 2.094, 14.89], [-0.739, 6.681, 15.42], [0.9, 5.911, 17.185], [1.68, 3.386, 17.146], [-2.536, 7.674, 17.185], [-1.701, 5.075, 17.239], [-0.866, 2.477, 17.184], [-0.009, 0.006, 16.775], [-4.3, 4.24, 17.187], [-3.391, 1.695, 17.151], [-0.011, 4.229, 19.053], [0.834, 1.694, 19.053], [-3.391, 5.919, 19.053], [-2.546, 3.384, 19.053], [-1.701, 0.85, 19.053], [2.524, 5.074, 19.053], [-5.081, 2.539, 19.053], [-0.856, 6.764, 19.053], [0.834, 5.919, 20.948], [1.679, 3.384, 20.948], [-2.546, 7.609, 20.948], [-1.701, 5.074, 20.948], [-0.856, 2.539, 20.948], [-0.011, 0.005, 20.948], [-4.236, 4.229, 20.948], [-3.391, 1.694, 20.948]]}, "structure_relaxed_by_DFT": {"cell_angstrom": [[3.38, 6.76, 0.0], [-6.76, 3.38, 0.0], [0.0, 0.0, 26.448]], "elements": ["Ca", "Ca", "Ca", "Ca", "Ca", "O", "O", "O", "O", "O", "Ca", "Ca", "Ca", "Ca", "Ca", "O", "O", "O", "O", "O", "Ca", "Ca", "Ca", "Ca", "Ca", "O", "O", "O", "O", "O", "Ca", "Ca", "Ca", "Ca", "Ca", "O", "O", "O", "O", "O", "Rh", "Rh", "Rh", "Rh", "Rh", "Rh", "Rh", "Rh", "Rh", "Rh", "Rh", "Rh", "Rh", "Rh", "Rh", "Rh", "Rh", "Rh", "Rh", "Rh", "Rh", "Rh", "Rh", "Rh", "Rh", "Rh", "Rh", "Rh", "Rh", "Rh", "Rh", "Rh"], "positions_angstrom": [[-1.69, 5.069, 5.5], [-1.69, 8.449, 5.5], [-5.07, 5.069, 5.5], [1.69, 5.069, 5.5], [-1.69, 1.689, 5.5], [-3.38, 6.759, 5.522], [-3.38, 10.139, 5.522], [0.0, 3.379, 5.522], [0.0, 6.759, 5.522], [-3.38, 3.379, 5.522], [-3.38, 3.38, 7.859], [-3.38, 6.76, 7.859], [0.0, 0.0, 7.859], [0.0, 3.38, 7.859], [0.0, 6.76, 7.859], [-1.69, 5.07, 7.859], [-1.69, 8.45, 7.859], [-5.07, 5.07, 7.859], [1.69, 5.07, 7.859], [-1.69, 1.69, 7.859], [-1.691, 5.07, 10.218], [-1.683, 8.446, 10.254], [-5.067, 5.078, 10.254], [1.685, 5.063, 10.253], [-1.699, 1.694, 10.254], [-3.395, 6.778, 10.272], [3.378, 6.76, 10.253], [0.013, 3.363, 10.273], [0.016, 6.774, 10.272], [-3.398, 3.366, 10.272], [-3.362, 3.418, 12.671], [-3.345, 6.741, 12.671], [-6.762, 3.381, 12.57], [-0.038, 3.402, 12.671], [-0.022, 6.725, 12.671], [-1.692, 5.072, 12.431], [-1.686, 8.507, 12.68], [-5.128, 5.077, 12.68], [1.743, 5.066, 12.681], [-1.698, 1.636, 12.68], [-0.089, 4.098, 15.395], [1.286, 1.411, 14.877], [-3.302, 6.051, 15.394], [-2.673, 3.467, 15.395], [-1.413, 1.294, 14.878], [2.087, 5.353, 14.88], [-5.354, 2.094, 14.879], [-0.719, 6.681, 15.394], [0.889, 5.896, 17.164], [1.683, 3.384, 17.128], [-2.52, 7.66, 17.164], [-1.697, 5.074, 17.217], [-0.875, 2.489, 17.163], [-0.006, 0.006, 16.846], [-4.282, 4.251, 17.164], [-3.387, 1.694, 17.128], [-0.007, 4.229, 19.024], [0.838, 1.694, 19.024], [-3.387, 5.919, 19.024], [-2.542, 3.384, 19.024], [-1.697, 0.849, 19.024], [2.528, 5.074, 19.024], [-5.077, 2.539, 19.024], [-0.852, 6.764, 19.024], [0.838, 5.919, 20.918], [1.683, 3.384, 20.918], [-2.542, 7.609, 20.918], [-1.697, 5.074, 20.918], [-0.852, 2.539, 20.918], [-0.007, 0.004, 20.918], [-4.232, 4.229, 20.918], [-3.387, 1.694, 20.918]]}, "run_times": ["search of a film's placings with PET-MAD (72 atoms): 34 s on 16 vCPUs (Intel Xeon).", "r²SCAN+rVV10 relaxation of a slab, 5 runs (32 to 72 atoms): 24 to 254 s each on 16 vCPUs (AMD EPYC, Intel Xeon).", "r²SCAN+rVV10 levels of a slab (72 atoms): 87 s on 16 vCPUs (AMD EPYC)."]}